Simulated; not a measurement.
{"formula": "RbCaTiCl6", "space_group": "C2/c", "property": "relaxed structure and formation energy", "method": {"name": "r²SCAN+U+rVV10 (U = 1.4 eV on Ti)", "program": "dft", "known_error": "On oxides and halides with a U in our tests, it missed measured formation enthalpies by 0.03 eV per atom and volumes by 2% on average. Its competing phases and elements may have used any of our builds. Put on one zero, their energies agreed within 0.13 meV per atom in nine of ten, but about one magnetic run in fifty ended in another state."}, "notes": ["A learned potential took the relaxation's first steps, and DFT finished it. No distortion of lower symmetry was looked for, except any that an order of spins or orbitals brings, so the crystal may be unstable against one.", "The hull is built from a list of measured and predicted phases of these elements, in the same method. Most of those were relaxed by a learned potential and then loosely by DFT, which in a few left the potential's cell as it was.", "The energies of the metals with a U, and of O₂, F₂ and Cl₂, each have a shift that is fitted to measured formation enthalpies.", "A label such as Cl1 counts that element's sites, in the structure's order.", "The formation energy is relative to bcc Rb, fcc Ca, Ti's fitted energy and Cl₂'s fitted energy.", "Our list of phases has no other structure of this formula, so none was compared.", "In our tests on five chlorides and bromides, the gap in r²SCAN with a U was up to 1.5 eV too narrow.", "r²SCAN+U+rVV10 can choose the wrong magnetic order, or give one to a crystal that really has none.", "A U can give moments to a compound with one d electron that really has none, as it does the metal SrVO₃, and VO₂, whose ions really pair.", "With a U, an order of the d orbitals can distort a crystal far more than it really does."], "caution": "Some of these results are doubtful; see the notes after them.", "values": {"formation_energy_eV_per_atom": -2.259, "energy_above_hull_meV_per_atom": 32, "band_gap_eV": 1.8, "gap_is_direct": true, "least_direct_gap_eV": 1.8, "density_g_per_cm3": 2.33, "volume_Å3_per_atom": 30.58, "magnetic_order": "ferromagnetic", "kind_of_order_is_decided_in_this_method": false, "net_moment_μB_per_formula_unit": 1.0, "dimensions_of_bonding": 3, "is_polar": false, "nearest_neighbours_Å": {"Ti–Cl": 2.43, "Ca–Cl": 2.71, "Rb–Cl": 3.22}, "neighbours": {"Rb": "6 Cl (2 at 3.22, 2 at 3.23 and 2 at 3.24 Å) [RbCl₆ octahedron, angles 84 to 96°]", "Ca": "6 Cl (2 at 2.71, 2 at 2.72 and 2 at 2.73 Å) [CaCl₆ octahedron, angles 77 to 96°]", "Ti": "6 Cl (2 at 2.43, 2 at 2.45 and 2 at 2.46 Å) [TiCl₆ octahedron, angles 87 to 97°]", "Cl1": "1 Ti at 2.45 Å, 1 Ca at 2.72 Å and 1 Rb at 3.23 Å", "Cl2": "1 Ti at 2.43 Å, 1 Ca at 2.73 Å and 1 Rb at 3.24 Å", "Cl3": "1 Ti at 2.46 Å, 1 Ca at 2.71 Å and 1 Rb at 3.22 Å"}, "shortest_distances_of_other_pairs_Å": {"Ca–Ti": 3.9}, "lowest_mixture_of_other_formulas": [{"formula": "Rb3Ti2Cl9", "space_group": "Cmc2_1", "share_of_atoms": 0.389, "formation_energy_eV_per_atom": -2.116, "structure_is_by_analogy": true}, {"formula": "CaCl2", "space_group": "Pbca", "share_of_atoms": 0.333, "formation_energy_eV_per_atom": -2.734, "structure_is_by_analogy": true}, {"formula": "RbTi2Cl7", "space_group": "P2_1/m", "share_of_atoms": 0.278, "formation_energy_eV_per_atom": -2.006, "structure_is_by_analogy": true}], "energy_above_that_mixture_meV_per_atom": 32}, "structure": {"cell": {"a": 6.797, "b": 11.648, "c": 13.905, "beta": 90.41}, "sites": [["Rb", "4a", 0, 0, 0], ["Ca", "4e", 0, 0.3322, 0.25], ["Ti", "4e", 0, 0.6679, 0.25], ["Cl", "8f", 0.1314, 0.4848, 0.8532], ["Cl", "8f", 0.1636, 0.1938, 0.854], ["Cl", "8f", 0.2074, 0.176, 0.3532]], "relaxed_in": "r²SCAN+U+rVV10 (U = 1.4 eV on Ti)", "before_relaxation": {"source": "a calculated one from the Alexandria database", "space_group": "P-31c", "cell": {"a": 6.858, "c": 14.351}, "sites": [["Rb", "2b", 0, 0, 0], ["Ca", "2c", "1/3", "2/3", 0.25], ["Ti", "2d", "2/3", "1/3", 0.25], ["Cl", "12i", 0.0329, 0.389, 0.65]]}}, "notes_on_the_results": {"notes": ["The lowest orders that were compared lie within 1 meV per magnetic atom of each other, so in this method the crystal would order only below about 10 K, if at all, unless other pairs of spins couple more strongly.", "The crystal's relaxation began in space group P-31c with 18 atoms in the primitive cell, and didn't keep that symmetry.", "Through its 6 Cl, Ca shares edges with 3 Ti. Through its 6 Cl, Ti shares edges with 3 Ca. That count leaves out Rb.", "The CaCl₂ in the mixture lies 10 meV per atom below a measured form, which is in space group Pnnm (COD 1011280).", "The magnetic order is undecided, since the lowest states are too close to rank with confidence.", "Occupations of the d shells' natural orbitals, out of 1 for each spin, with U = 1.4 eV on Ti: Ti, majority 0.99, 0.26, 0.24, 0.10 × 2 and minority 0.23, 0.22, 0.09, 0.08, 0.07.", "The electrons with a U may settle in several states, and this is the lowest that a search found in this cell. The orbitals with a U have less symmetry than the starting structure, and the atoms were free to follow.", "The band gap is direct, at the zone-boundary point k = (0, 1, 0). Both edges of the gap belong to the majority spin. Here k is in the reciprocal axes of the conventional cell."]}, "run_times": {"relaxation_and_ground_state": ["The learned potential PET-MAD, first guess at the structure, which DFT may not use (18 atoms): 12 s on 4 vCPUs (Intel Xeon).", "r²SCAN+U+rVV10 single point (18 atoms, 32 k-points, spin-polarised): 2.2 min on 4 vCPUs (Intel Xeon).", "r²SCAN+U+rVV10 search for the lowest filling of the orbitals, 3 runs (18 atoms, 9 k-points, spin-polarised, light settings): 40 s to 15 min each on 4 vCPUs (Intel Xeon), summing to 28 min.", "r²SCAN+U+rVV10 single point, 13 runs (18 atoms): from 14 s (12 k-points, light settings) to 1.8 min (32 k-points, spin-polarised) on 4 vCPUs (Intel Xeon), summing to 11 min.", "r²SCAN+U+rVV10 single point, 9 runs (spin-polarised, light settings): from 7 s (36 atoms, 8 k-points) to 21 s (36 atoms, 9 k-points) on 16 vCPUs, summing to 2.1 min.", "r²SCAN+U+rVV10 relaxation, 5 runs (18 atoms, spin-polarised): from 28 s (16 k-points, 4 steps) to 2.6 min (16 k-points, 8 steps) on 16 vCPUs (Intel Xeon), summing to 5.0 min.", "r²SCAN+U+rVV10 single point with band energies, 2 runs (18 atoms, 75 k-points, spin-polarised): 11 s (bands at 10 k-points) and 71 s (bands at 57 k-points) on 16 vCPUs.", "Together these used 5.0 vCPU-hours."]}}